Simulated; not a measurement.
{"material": "amorphous LaNbO₄ on GaN", "family": "amorphous insulators on GaN and silicon carbide", "design": {"channel": "GaN", "host": "Nb", "guest": "La", "share": 0.5, "nitrogen": 0}, "what": "one cell of amorphous LaNbO₄", "formula": "La16Nb16O64", "method": "Quenched from the melt with the learned potential PET-MAD, which also gave the vibrations, and relaxed with its cell in r²SCAN (our DFT code). The gap with vibrations is from one snapshot, so its difference from the gap at rest is noisy. A gap is at Γ. It passes over one filled level for every 20 anions, and up to as many empty ones that are spread over fewer than ten atoms. The number of empty levels that are passed over is 1 in r²SCAN, 1 in HSE06, and in dielectric-dependent PBE0 1 at rest and 2 in the snapshot. So those four gaps may not all end on the same level. With 1 empty level passed over in each, and the same filled ones, the gaps would be 3.80, 4.86, 5.52 and 5.36 eV. Our DFT code is version 0.2.0, and VASP is version 6.6.1, in our patched build r10. PET-MAD gives forces in two ways, as the gradient of its energy and by a quicker direct prediction, which needn't agree with it. This cell was quenched with the gradient, and the glasses in the method's own check against measurements with the direct forces. The optical permittivity is from r²SCAN in VASP.", "check_against_measurements": {"summary": "Barriers for holes were compared with 18 photoemission values from three groups, mostly of simple oxides on GaN. A change of insulator within one group's values was 0.63 eV off, against 1.03 eV for predicting no change, but among the metal oxides alone it was hardly better than predicting no change. Barriers for electrons failed the same check (1.6 eV off, no better than no change), and oxynitrides, the interface's own dipole and the other properties are unchecked.", "properties": {"barrier for holes": {"bar": "missed, with an error in a change of 0.63 eV, where 0.5 was allowed and predicting no change gives 1.03", "least_change_taken_as_resolved": "0.65 eV"}}, "failed": {"barrier for electrons": "an error in a change of 1.63 eV, against a bar of 0.50 and 1.60 for predicting no change"}}, "known_limit": "Against 12 measured cases on GaN and SiC, ten of this method's conduction edges were within about 0.8 eV, as often high as low. MgO's was about 3 eV too low, and that of an oxide of Al and Ti 1.5 eV too high. So a change in the barrier for electrons between insulators was no better than predicting none.", "caveats": ["By our own rule, a cell is partly crystallised if its cations' strongest Bragg peak is over half a perfect crystal's. Glassy ones have 0.15 to 0.4 of it, and some lie between.", "The hybrid's gaps of these glasses can miss those of real films by about 2 eV either way. Silica's is 9.9 eV against a measured 8.9 (Afanas'ev and Stesmans, 2000), and MgO's barriers on GaN are 2.3 eV for holes and 0.1 for electrons, against a measured 1.2 and 2.8 (Supardan and colleagues, 2019)."], "quench_ps": 14.1, "partly_crystallised": false, "density_g_cm3": 5.109, "optical_permittivity_zz": 4.205, "gap_ev": {"r2scan": 3.8, "hse06": 4.86, "dielectric_dependent_pbe0": 5.515, "dielectric_dependent_pbe0_with_vibrations": 5.507}, "cations": {"La": {"anions_around": 7.312, "median_bond_angstrom": 2.492}, "Nb": {"anions_around": 5.5, "median_bond_angstrom": 1.945}}, "largest_force_left_ev_angstrom": 0.039, "structure_from_learned_potential": {"lattice_angstrom": [[11.698, 0.0, 0.0], [0.0, 11.698, 0.0], [0.0, 0.0, 11.698]], "sites_fractional": [["O", 0.8484, 0.6665, 0.2119], ["O", 0.7666, 0.2369, 0.9269], ["La", 0.7809, 0.9771, 0.6713], ["La", 0.5325, 0.5441, 0.701], ["O", 0.2579, 0.6283, 0.8702], ["O", 0.0221, 0.1969, 0.9918], ["O", 0.1091, 0.6223, 0.1953], ["O", 0.6207, 0.0147, 0.7907], ["Nb", 0.6126, 0.3308, 0.9595], ["La", 0.7995, 0.5662, 0.5292], ["O", 0.4479, 0.0952, 0.5385], ["Nb", 0.323, 0.4883, 0.9093], ["O", 0.6176, 0.3387, 0.7915], ["La", 0.4137, 0.3418, 0.171], ["O", 0.8355, 0.2707, 0.1481], ["O", 0.1854, 0.6364, 0.4663], ["La", 0.1196, 0.4167, 0.1673], ["O", 0.7506, 0.1387, 0.3781], ["O", 0.3862, 0.9531, 0.8756], ["O", 0.5366, 0.2655, 0.4229], ["Nb", 0.0677, 0.7871, 0.5008], ["O", 0.4711, 0.7605, 0.6739], ["O", 0.9392, 0.3764, 0.8464], ["Nb", 0.5686, 0.4229, 0.426], ["Nb", 0.5126, 0.7116, 0.999], ["O", 0.2013, 0.0993, 0.4877], ["La", 0.8093, 0.276, 0.7188], ["O", 0.2698, 0.4485, 0.3064], ["O", 0.1629, 0.0158, 0.0864], ["O", 0.5599, 0.0368, 0.3132], ["O", 0.9507, 0.659, 0.6663], ["O", 0.3094, 0.3161, 0.5558], ["La", 0.2661, 0.1388, 0.9283], ["Nb", 0.5336, 0.9943, 0.9224], ["Nb", 0.3091, 0.5797, 0.3867], ["O", 0.5863, 0.8099, 0.9037], ["O", 0.4758, 0.584, 0.9056], ["La", 0.2844, 0.8102, 0.7764], ["O", 0.1556, 0.9777, 0.8276], ["O", 0.3376, 0.1913, 0.3125], ["Nb", 0.2251, 0.333, 0.707], ["Nb", 0.2672, 0.085, 0.1912], ["La", 0.507, 0.1942, 0.7125], ["Nb", 0.904, 0.2979, 0.0027], ["O", 0.6801, 0.1578, 0.6071], ["O", 0.6341, 0.429, 0.5792], ["O", 0.4549, 0.3751, 0.9714], ["O", 0.5415, 0.4584, 0.2678], ["O", 0.6919, 0.4567, 0.0031], ["O", 0.9297, 0.6124, 0.8713], ["O", 0.0099, 0.8221, 0.0562], ["O", 0.3451, 0.6887, 0.2816], ["O", 0.6194, 0.6538, 0.5105], ["O", 0.6434, 0.949, 0.5197], ["Nb", 0.3304, 0.1804, 0.4718], ["La", 0.9909, 0.9932, 0.9576], ["O", 0.9177, 0.097, 0.7404], ["O", 0.3858, 0.7849, 0.0589], ["Nb", 0.6195, 0.1026, 0.4488], ["O", 0.9493, 0.4389, 0.0664], ["O", 0.5947, 0.9648, 0.069], ["O", 0.9003, 0.4376, 0.6406], ["O", 0.284, 0.4805, 0.065], ["O", 0.8432, 0.848, 0.8532], ["O", 0.9754, 0.9055, 0.5511], ["O", 0.1829, 0.8339, 0.6072], ["O", 0.5981, 0.264, 0.1105], ["O", 0.4366, 0.519, 0.4786], ["O", 0.297, 0.1819, 0.7381], ["O", 0.4964, 0.1541, 0.9109], ["O", 0.2257, 0.2404, 0.1285], ["O", 0.2898, 0.9426, 0.2676], ["O", 0.1377, 0.4857, 0.7165], ["O", 0.8359, 0.9845, 0.0874], ["O", 0.9627, 0.4886, 0.3072], ["La", 0.7639, 0.4643, 0.1918], ["Nb", 0.9829, 0.6427, 0.2916], ["O", 0.0928, 0.2615, 0.669], ["O", 0.7231, 0.5948, 0.7606], ["O", 0.374, 0.4339, 0.7495], ["La", 0.8058, 0.8, 0.0598], ["O", 0.6126, 0.7036, 0.1205], ["La", 0.1822, 0.8031, 0.1477], ["La", 0.4731, 0.8647, 0.2444], ["Nb", 0.9874, 0.5047, 0.7596], ["La", 0.7116, 0.1087, 0.1751], ["O", 0.4713, 0.8212, 0.4358], ["O", 0.2234, 0.348, 0.8783], ["O", 0.3883, 0.0789, 0.0985], ["O", 0.0809, 0.8051, 0.3416], ["La", 0.0965, 0.053, 0.6541], ["O", 0.748, 0.7831, 0.6426], ["O", 0.9456, 0.6778, 0.4499], ["Nb", 0.5688, 0.7971, 0.552], ["Nb", 0.8319, 0.7089, 0.7683], ["O", 0.7262, 0.4513, 0.384]]}, "structure_after_r2scan": {"lattice_angstrom": [[11.509, 0.625, 0.12], [0.625, 11.002, -0.398], [0.12, -0.398, 12.203]], "sites_fractional": [["O", 0.832, 0.7982, 0.2512], ["O", 0.7576, 0.2338, 0.935], ["La", 0.7874, 0.9546, 0.6572], ["La", 0.5296, 0.5392, 0.7044], ["O", 0.2785, 0.6648, 0.8931], ["O", 0.0211, 0.2144, 0.9821], ["O", 0.0525, 0.6799, 0.1748], ["O", 0.6043, 0.9974, 0.802], ["Nb", 0.5941, 0.3141, 0.9694], ["La", 0.8441, 0.5518, 0.5129], ["O", 0.4418, 0.0947, 0.5258], ["Nb", 0.3278, 0.5058, 0.9345], ["O", 0.5922, 0.3283, 0.8111], ["La", 0.4215, 0.3204, 0.2053], ["O", 0.8269, 0.2742, 0.1409], ["O", 0.2119, 0.6841, 0.4535], ["La", 0.1102, 0.4533, 0.1727], ["O", 0.7585, 0.1022, 0.3766], ["O", 0.3832, 0.9448, 0.8946], ["O", 0.5386, 0.2525, 0.4005], ["Nb", 0.0812, 0.8308, 0.4962], ["O", 0.4628, 0.7609, 0.6601], ["O", 0.8985, 0.3812, 0.8522], ["Nb", 0.5808, 0.414, 0.4411], ["Nb", 0.5889, 0.6403, 0.0072], ["O", 0.1896, 0.0906, 0.4894], ["La", 0.7768, 0.2902, 0.7218], ["O", 0.2724, 0.4689, 0.3062], ["O", 0.1632, 0.0254, 0.0725], ["O", 0.5692, 0.0113, 0.304], ["O", 0.9256, 0.6265, 0.6735], ["O", 0.2705, 0.327, 0.5533], ["La", 0.2379, 0.1693, 0.9317], ["Nb", 0.5203, 0.0082, 0.9373], ["Nb", 0.3381, 0.6028, 0.3763], ["O", 0.6944, 0.715, 0.9228], ["O", 0.4931, 0.5624, 0.9001], ["La", 0.2749, 0.8269, 0.7761], ["O", 0.1511, 0.0108, 0.8225], ["O", 0.3141, 0.179, 0.3148], ["Nb", 0.2368, 0.3622, 0.7113], ["Nb", 0.2662, 0.0797, 0.1734], ["La", 0.5008, 0.1728, 0.7129], ["Nb", 0.8876, 0.319, 0.001], ["O", 0.6707, 0.1276, 0.5979], ["O", 0.61, 0.3751, 0.5902], ["O", 0.4387, 0.3984, 0.0226], ["O", 0.5389, 0.4643, 0.2905], ["O", 0.6629, 0.4596, 0.0231], ["O", 0.9223, 0.6053, 0.8691], ["O", 0.0615, 0.8115, 0.9794], ["O", 0.3517, 0.6834, 0.25], ["O", 0.6374, 0.6075, 0.5078], ["O", 0.6365, 0.9098, 0.5006], ["Nb", 0.3097, 0.1757, 0.4682], ["La", 0.9709, 0.9994, 0.9249], ["O", 0.8978, 0.1006, 0.7454], ["O", 0.4586, 0.7462, 0.0543], ["Nb", 0.6206, 0.0825, 0.4371], ["O", 0.9227, 0.4687, 0.0769], ["O", 0.6058, 0.9562, 0.0538], ["O", 0.913, 0.3988, 0.6276], ["O", 0.2459, 0.5478, 0.0692], ["O", 0.8501, 0.847, 0.8209], ["O", 0.9699, 0.9573, 0.5516], ["O", 0.1793, 0.8724, 0.614], ["O", 0.5946, 0.2334, 0.1036], ["O", 0.4357, 0.5185, 0.4889], ["O", 0.2939, 0.1902, 0.7339], ["O", 0.4788, 0.1789, 0.9145], ["O", 0.2184, 0.2662, 0.1367], ["O", 0.3099, 0.927, 0.2249], ["O", 0.1382, 0.5181, 0.7198], ["O", 0.8577, 0.9536, 0.0673], ["O", 0.9252, 0.5558, 0.3147], ["La", 0.7471, 0.4714, 0.2159], ["Nb", 0.9606, 0.7238, 0.3052], ["O", 0.0857, 0.3065, 0.7389], ["O", 0.7248, 0.5392, 0.7457], ["O", 0.3736, 0.4319, 0.7578], ["La", 0.8942, 0.7413, 0.0366], ["O", 0.6548, 0.6619, 0.1499], ["La", 0.2207, 0.7732, 0.0909], ["La", 0.503, 0.822, 0.2368], ["Nb", 0.9837, 0.4777, 0.7525], ["La", 0.7332, 0.0763, 0.1744], ["O", 0.4664, 0.7555, 0.422], ["O", 0.2268, 0.3838, 0.8936], ["O", 0.3911, 0.0922, 0.0839], ["O", 0.07, 0.8526, 0.3453], ["La", 0.0837, 0.0931, 0.6632], ["O", 0.7161, 0.7581, 0.6538], ["O", 0.9632, 0.7208, 0.4743], ["Nb", 0.564, 0.7684, 0.5397], ["Nb", 0.7961, 0.691, 0.779], ["O", 0.7407, 0.4114, 0.3974]]}, "run_times": ["r²SCAN and HSE06 on the channel's crystal in our DFT code (4 atoms): 11 s on 16 vCPUs (Intel Xeon).", "melt and quench of the insulator on the channel with PET-MAD, 10 runs (279 atoms): 1,415 to 2,935 s each on 16 vCPUs (AMD EPYC).", "r²SCAN relaxation of the stack in our DFT code, 10 runs (369 atoms): 418 to 813 s each on 16 vCPUs (AMD EPYC).", "melt, quench and vibrations of the glass with PET-MAD, on its energy's gradient, 6 runs (96 atoms): 1,839 to 2,223 s each on 4 vCPUs (Intel Xeon).", "r²SCAN relaxation of the glass in our DFT code, 6 runs (96 atoms): 202 to 1,079 s each on 16 vCPUs (AMD EPYC, Intel Xeon).", "levels of the glass in our DFT code, once with HSE06 and twice with dielectric-dependent PBE0, 6 runs (96 atoms): 278 to 300 s each on 16 vCPUs (AMD EPYC)."]}